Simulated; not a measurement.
{"formula": "Ca3Pt2In3", "space_group": "P-62m", "property": "optical response and colour of a metal", "method": {"name": "r²SCAN", "program": "dft", "known_error": "In our tests on 21 metals, its reflectance near 633 nm missed the measured one by 4 percentage points in the median, but by 19 to 28 in copper, TiN and AuAl₂, and in an earlier test by 38 in VN."}, "notes": ["The spectrum is that of independent particles, without local fields or spin–orbit coupling. The free electrons' damping isn't calculated, but taken as 0.1 eV. The transitions between bands are smeared by 0.1 eV, and their lifetimes, which would smooth peaks and dips, are left out.", "A reflectance is a flat surface's at normal incidence, and the colour is that of its mirror reflection in daylight. They and ε are means over polarisations. The film is free-standing and has that mean ε, and the sunlight is AM1.5G. The sphere is far smaller than the wavelength, and a value for a range is a mean over photon energy.", "The lowest plasmon is taken as the first energy at which ε₁ rises through zero with an ε₂ under 2, or under 5 if that zero is sharp. The strongest peak of energy loss can lie far higher. Over 8 eV ε₁ often grazes zero, so the plasmon can be many eV wide, and another zero could have counted. Its energy hasn't been tested against measurement."], "values": {"unscreened_plasma_energy_of_free_electrons_eV": 4.44, "least_unscreened_plasma_energy_over_polarisations_eV": 3.97, "polarisation_of_plasmon_and_onset": "along c", "lowest_plasmon_eV": 11.7, "interband_onset_eV": null, "reflectance_percent": {"450 nm": 53, "550 nm": 57, "633 nm": 62, "650 nm": 64}, "permittivity_at_633_nm": {"ε1": -9.6, "ε2": 11}, "interband_ε2": {"0.5 eV": 124, "0.75 eV": 45, "1 eV": 29, "1.25 eV": 22, "1.5 eV": 13, "2 eV": 10, "3 eV": 8.9, "5 eV": 4.4}, "plasmonic_quality_−ε1/ε2_at_633_nm": 0.9, "colour_CIELAB": {"L*": 81, "a*": 1, "b*": 4, "C*": 4}, "sunlight_absorbed_by_an_opaque_piece_percent": 31, "daylight_through_a_10_nm_film_percent": 39, "width_of_hyperbolic_range_eV": 0.0, "absorption_of_a_small_sphere_in_water_um2_per_um3": {"400 to 700 nm": 25, "700 to 1350 nm": 5.7}, "mean_interband_ε2_from_800_to_2500_nm": 37}, "structure": {"cell": {"a": 7.465, "c": 4.037}, "sites": [["Ca", "3f", 0.4085, 0, 0], ["Pt", "2d", "1/3", "2/3", 0.5], ["In", "3g", 0.7511, 0, 0.5]], "relaxed_in": "r²SCAN", "starting_structure": "a calculated one from the Alexandria database"}, "ground_state": {"method": "r²SCAN", "program": "dft", "energy_above_hull_meV_per_atom": 96, "magnetic_order": "none"}, "notes_on_the_results": {"notes": ["The free electrons' plasma energy is 4.44 eV (4.0 across c and 5.2 along c). The plasmon is given for light polarised along c, where the crystal conducts best. That polarisation's ε₁ first rises through zero at 2.18 eV, but with an ε₂ of 5.5 that is too damped to count as a plasmon. The lowest zero that is sharp, or has little loss, is the plasmon at 11.70 eV.", "For light polarised along c, the ε₂ of the transitions between bands is already over 1 at 0.3 eV, the lowest energy that is looked at, so no onset is given. A clear window, in which it stays under 1 just above the plasmon, is looked for only where the plasmon lies under 5 eV.", "At 633 nm, by axis, ε is −13 + 14i across c and −2.1 + 5.1i along c. Depending on the polarisation, it reflects 71% across c and 43% along c, a contrast of 28 points.", "The absorption of a small sphere of it in water has no strong, clear peak between 0.5 and 5 eV, but rises to 113 μm² per μm³ by 5 eV. The sphere's plasmon needs ε₁ near −3.5 and a small ε₂.", "From 2.18 eV to 2.97 eV, ε₁ is negative for one polarisation and positive for another, and that is the widest of several such stretches. But to count as hyperbolic it has to be larger in size than ε₂ in both, and no such range is 0.05 eV wide. Within that stretch it comes nearest at 2.56 eV, where ε is −8.1 + 7.4i across c and 3.6 + 7.9i along c."]}, "run_times": {"this_property": ["r²SCAN single point with independent-particle optics (8 atoms, 396 k-points, 135 bands, k·p interpolation between the k-points): 77 s on 4 vCPUs (AMD EPYC)."]}}